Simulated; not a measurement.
{"material": "amorphous SiO₂/largely crystalline HfO₂ with an oxide layer of 75% Be and 25% Ti", "family": "dipole layers between amorphous silica and largely crystalline hafnia", "design": {"dopant": "Ti", "codopant": "Be", "share": 75}, "added_cations_1e14_per_cm2": {"Be": 5.44, "Ti": 1.81}, "method": "Learned potentials made this structure. NEP89 quenched the two films, and PET-MAD relaxed them, and then, with every mass set to 25 u, melted the middle of the stack at 5000 K, held it at 3200 K for 4.5 ps, cooled it to 1400 K in 9 ps and then to 100 K, and relaxed it. r²SCAN at 500 eV (PAW, Γ point, dipole correction) then relaxed it for up to 12 steps, towards 0.12 eV/Å. Atoms tagged 0 stayed where the potentials put them, and those tagged 2 moved as one body. The undoped stacks' and crystalline oxides' values were calculated beforehand in the DFT code, with the same PAW files. A threshold shift is the vacuum step of a blank, which is the same stack with a layer of HfO₂, less this stack's.", "check_against_measurements": "This method missed its check: for six elements, differences between mean shifts were 0.32 V off, where 0.25 was allowed and predicting no change gives 0.44. That supports a large change's direction, and not its size. The other quantities are unchecked. No measured shift was compared for Be. Measured with Ti alone, in other stacks: about +0.25 V for 1 nm of its oxide (Maeng et al., Applied Physics Letters 96, 082905, 2010).", "limits": "There is no silicon channel, gate metal or fixed charge, and the layer was put at the interface by hand. The potentials have no explicit long-range electrostatics. PET-MAD's energies favour large dipoles more than r²SCAN's do, so it probably exaggerates differences between layers. The slab's free faces can set its gap. The melt's height is fixed by an assumed volume for each oxide, which the added thickness mostly repeats.", "note": "This is one small glass. Its step scatters from glass to glass by 0.6 to 1.2 V, depending on the layer, so only the mean of many is a prediction. A state's shares are as the DFT code divides it among the atoms, and another division would give other shares.", "zero_of_the_shifts": "The blank only adds HfO₂ to HfO₂, which should shift nothing, yet its vacuum step lies 0.26 ± 0.05 V from that of the stack with no layer, for an unknown cause. So the zero of these shifts is unsure by about that much, and those from the blank were mostly more negative than the measured ones.", "threshold_shift_of_all_cells_V": {"mean": 0.125, "standard_error": 0.074, "cells": 128, "mean_from_the_stack_with_no_layer": 0.389}, "r2SCAN": {"vacuum_step_hafnia_less_silica_eV": -0.883, "slab_gap_eV": 3.514, "highest_filled_state_shares": {"Si": 0.0, "O": 0.94, "Hf": 0.05, "Be": 0.0, "Ti": 0.0}, "lowest_empty_state_shares": {"Si": 0.0, "O": 0.19, "Hf": 0.04, "Be": 0.0, "Ti": 0.76}, "threshold_shift_V": -1.138, "largest_force_left_eV_per_angstrom": 0.07, "dopants": {"Be": {"effective_coordination_number": 3.43, "oxygen_bond_angstrom": 1.605, "share_of_its_oxygens_on_Si": 0.21, "share_of_its_oxygens_on_Hf": 0.79}, "Ti": {"effective_coordination_number": 4.78, "oxygen_bond_angstrom": 1.909, "share_of_its_oxygens_on_Si": 0.0, "share_of_its_oxygens_on_Hf": 0.9}}, "Si_O_Si_bridges": 46, "oxygens_on_one_Si": 4, "O_O_bonds": 0}, "structure_from_the_learned_potentials": {"cell_angstrom": [10.5, 10.5, 28.0], "elements": "Si O O Si O O Si O O O O O O O O O O O Si Si O Si O O O O Si Si O O Si O O Si Si O Si O Si Si O O O O Si Si O O O O O O O Si Si O O O Si Si Si O O Si O O O Si O O O Si O Hf Hf O Hf O O O Hf O O Hf O O O O O O Hf Hf Hf O O O O Hf O Hf Hf O O Hf Hf O O Hf O Hf Hf O Hf O Hf O Hf O O O O O Hf O O Hf O O O Hf O O O O O O O O O O O Hf O Hf Be O Be Be O O O Be O Ti O Ti O O O O Be Be", "tags": "110110010111001001101111011001000100010100000111100100100011011010001010111222122112212221121211222211121221122221121111221122121121211221221112111111111111111111", "positions_angstrom": [[4.194, 9.831, 11.51], [3.533, 6.799, 9.764], [6.627, 9.704, 5.465], [8.692, 2.849, 11.906], [7.841, 6.696, 12.062], [6.718, 4.893, 7.659], [4.509, 2.993, 8.372], [5.888, 2.918, 9.22], [7.6, 8.615, 7.757], [0.387, 10.468, 12.734], [5.28, 5.979, 11.533], [7.238, 10.107, 10.091], [5.556, 5.339, 5.322], [1.045, 4.351, 5.982], [4.212, 9.779, 9.9], [8.348, 3.036, 8.322], [1.243, 9.675, 5.596], [7.349, 4.928, 10.139], [1.08, 5.928, 11.247], [0.204, 8.68, 6.372], [4.094, 8.276, 11.977], [7.079, 0.327, 11.547], [1.35, 7.07, 14.709], [0.792, 7.103, 10.156], [4.457, 6.346, 7.441], [7.444, 1.905, 11.431], [3.884, 6.799, 11.337], [7.862, 9.688, 6.542], [9.864, 2.401, 6.285], [1.256, 4.496, 10.507], [4.021, 10.445, 8.481], [7.293, 3.114, 5.874], [2.915, 6.08, 5.348], [0.663, 3.076, 9.978], [3.371, 5.82, 8.504], [4.822, 3.277, 6.792], [7.117, 3.914, 8.902], [9.65, 3.034, 10.603], [1.555, 5.878, 6.238], [6.777, 6.246, 10.918], [3.652, 4.265, 8.921], [3.831, 10.454, 5.361], [1.917, 5.953, 7.819], [3.85, 1.557, 8.571], [6.113, 4.17, 6.32], [1.353, 0.3, 11.453], [6.657, 7.517, 9.919], [10.404, 5.841, 12.367], [2.887, 0.147, 11.961], [1.891, 1.73, 6.214], [5.171, 9.845, 7.5], [1.315, 1.764, 10.708], [8.015, 0.734, 7.03], [0.844, 2.901, 6.719], [8.848, 5.714, 12.912], [9.223, 9.119, 5.864], [2.683, 10.059, 7.646], [0.941, 3.118, 8.332], [0.213, 8.512, 9.56], [7.64, 8.689, 9.385], [2.395, 0.167, 6.159], [2.518, 6.203, 12.028], [8.452, 8.994, 17.004], [8.362, 2.306, 6.851], [0.992, 9.699, 10.323], [4.749, 7.971, 5.442], [0.517, 7.113, 5.981], [4.431, 6.442, 5.827], [9.142, 8.416, 9.913], [0.293, 8.938, 7.979], [8.763, 5.998, 14.467], [5.069, 9.499, 5.901], [0.09, 5.597, 16.847], [6.485, 2.104, 18.571], [9.342, 0.46, 17.069], [3.748, 9.127, 20.859], [4.866, 7.378, 21.148], [6.231, 0.375, 22.62], [5.159, 0.334, 18.9], [3.747, 5.632, 20.859], [4.863, 0.377, 21.145], [7.872, 5.664, 16.869], [10.349, 3.76, 15.094], [7.529, 9.121, 22.249], [3.748, 2.129, 20.857], [0.07, 7.456, 19.057], [8.999, 5.624, 20.86], [6.275, 2.121, 20.662], [8.673, 0.371, 22.67], [7.714, 0.508, 18.351], [7.996, 7.435, 15.76], [2.281, 9.125, 22.252], [1.034, 5.706, 18.642], [3.424, 3.879, 22.672], [2.569, 4.749, 15.928], [2.374, 3.979, 18.623], [8.673, 3.87, 22.669], [4.863, 3.88, 21.145], [8.678, 7.373, 22.676], [7.526, 2.12, 22.246], [4.155, 7.295, 17.268], [8.107, 10.242, 12.701], [10.413, 0.229, 18.939], [2.278, 2.128, 22.248], [6.934, 8.915, 18.557], [0.982, 3.878, 22.621], [9.0, 9.121, 20.859], [1.367, 9.122, 18.513], [5.035, 5.49, 17.099], [10.117, 7.373, 21.151], [10.113, 3.872, 21.146], [1.029, 9.116, 20.668], [7.528, 5.622, 22.249], [0.014, 2.164, 17.256], [0.472, 9.317, 14.712], [3.43, 7.38, 22.678], [1.404, 2.082, 18.605], [2.442, 7.094, 18.252], [5.231, 2.196, 17.046], [8.412, 2.307, 16.087], [6.277, 9.119, 20.664], [6.236, 7.373, 22.622], [3.872, 3.761, 17.297], [7.707, 7.228, 19.0], [6.232, 3.876, 22.62], [2.278, 5.628, 22.251], [2.811, 1.963, 17.04], [1.025, 2.121, 20.664], [5.124, 3.844, 19.039], [9.217, 3.924, 17.071], [6.276, 5.623, 20.663], [0.502, 9.539, 16.699], [1.026, 5.622, 20.666], [10.275, 4.021, 18.974], [9.362, 2.113, 13.178], [3.424, 0.379, 22.67], [8.998, 2.12, 20.856], [4.777, 10.267, 15.8], [0.987, 7.372, 22.627], [0.982, 0.377, 22.621], [7.664, 3.735, 18.474], [6.622, 5.578, 18.524], [5.158, 7.441, 19.019], [10.114, 0.372, 21.146], [7.925, 9.017, 13.649], [4.097, 7.8, 15.248], [9.487, 2.368, 14.821], [3.493, 9.396, 15.577], [5.553, 0.038, 12.037], [6.749, 8.463, 14.459], [9.819, 0.532, 14.942], [2.708, 7.783, 14.509], [3.122, 9.244, 17.18], [3.986, 0.532, 17.436], [2.438, 9.34, 14.439], [0.98, 5.251, 15.287], [6.076, 8.169, 16.818], [2.485, 0.357, 18.867], [9.214, 8.457, 14.315], [8.258, 4.252, 12.538], [5.573, 8.876, 15.415], [9.5, 0.574, 13.302]]}, "structure_after_r2SCAN": {"cell_angstrom": [10.5, 10.5, 28.0], "elements": "Si O O Si O O Si O O O O O O O O O O O Si Si O Si O O O O Si Si O O Si O O Si Si O Si O Si Si O O O O Si Si O O O O O O O Si Si O O O Si Si Si O O Si O O O Si O O O Si O Hf Hf O Hf O O O Hf O O Hf O O O O O O Hf Hf Hf O O O O Hf O Hf Hf O O Hf Hf O O Hf O Hf Hf O Hf O Hf O Hf O O O O O Hf O O Hf O O O Hf O O O O O O O O O O O Hf O Hf Be O Be Be O O O Be O Ti O Ti O O O O Be Be", "tags": "110110010111001001101111011001000100010100000111100100100011011010001010111222122112212221121211222211121221122221121111221122121121211221221112111111111111111111", "positions_angstrom": [[4.258, 9.838, 11.491], [3.554, 6.813, 9.748], [6.627, 9.704, 5.465], [8.735, 2.847, 11.88], [7.91, 6.678, 12.019], [6.718, 4.893, 7.659], [4.509, 2.993, 8.372], [5.887, 2.924, 9.22], [7.6, 8.615, 7.757], [0.481, 10.458, 12.654], [5.315, 5.985, 11.515], [7.254, 10.137, 10.044], [5.556, 5.339, 5.322], [1.045, 4.351, 5.982], [4.265, 9.766, 9.882], [8.348, 3.036, 8.322], [1.243, 9.675, 5.596], [7.367, 4.932, 10.124], [1.128, 5.915, 11.205], [0.204, 8.68, 6.372], [4.122, 8.284, 11.953], [7.142, 0.33, 11.517], [1.513, 7.08, 14.59], [0.799, 7.089, 10.127], [4.457, 6.346, 7.441], [7.483, 1.913, 11.403], [3.922, 6.806, 11.317], [7.862, 9.688, 6.542], [9.864, 2.401, 6.285], [1.333, 4.49, 10.469], [4.021, 10.445, 8.481], [7.293, 3.114, 5.874], [2.915, 6.08, 5.348], [0.691, 3.086, 9.965], [3.371, 5.82, 8.504], [4.822, 3.277, 6.792], [7.117, 3.914, 8.902], [9.68, 3.079, 10.578], [1.555, 5.878, 6.238], [6.812, 6.253, 10.904], [3.652, 4.265, 8.921], [3.831, 10.454, 5.361], [1.917, 5.953, 7.819], [3.85, 1.557, 8.571], [6.113, 4.17, 6.32], [1.438, 0.303, 11.389], [6.696, 7.533, 9.921], [10.451, 5.782, 12.302], [2.974, 0.207, 11.893], [1.891, 1.73, 6.214], [5.171, 9.845, 7.5], [1.332, 1.76, 10.66], [8.015, 0.734, 7.03], [0.844, 2.901, 6.719], [8.909, 5.684, 12.858], [9.223, 9.119, 5.864], [2.683, 10.059, 7.646], [0.941, 3.118, 8.332], [0.246, 8.516, 9.557], [7.67, 8.708, 9.381], [2.395, 0.167, 6.159], [2.558, 6.199, 11.993], [8.678, 9.01, 16.861], [8.362, 2.306, 6.851], [1.105, 9.673, 10.277], [4.749, 7.971, 5.442], [0.517, 7.113, 5.981], [4.431, 6.442, 5.827], [9.176, 8.473, 9.92], [0.293, 8.938, 7.979], [8.874, 5.978, 14.4], [5.069, 9.499, 5.901], [0.327, 5.586, 16.696], [6.741, 2.118, 18.398], [9.578, 0.463, 16.964], [4.039, 9.126, 20.696], [5.156, 7.378, 20.985], [6.521, 0.375, 22.458], [5.433, 0.321, 18.72], [4.037, 5.631, 20.697], [5.154, 0.376, 20.983], [8.107, 5.678, 16.764], [10.546, 3.755, 14.934], [7.82, 9.12, 22.086], [4.039, 2.128, 20.695], [0.342, 7.454, 18.897], [9.289, 5.624, 20.697], [6.565, 2.12, 20.499], [8.964, 0.37, 22.508], [7.976, 0.519, 18.246], [8.172, 7.456, 15.65], [2.571, 9.125, 22.09], [1.298, 5.706, 18.478], [3.715, 3.878, 22.509], [2.79, 4.736, 15.733], [2.643, 3.987, 18.435], [8.964, 3.869, 22.507], [5.153, 3.879, 20.983], [8.968, 7.372, 22.514], [7.816, 2.12, 22.084], [4.402, 7.293, 17.101], [8.228, 10.241, 12.604], [10.7, 0.239, 18.794], [2.568, 2.127, 22.085], [7.168, 8.935, 18.414], [1.272, 3.877, 22.459], [9.29, 9.12, 20.696], [1.631, 9.113, 18.354], [5.267, 5.493, 16.93], [10.408, 7.372, 20.988], [10.404, 3.872, 20.984], [1.319, 9.115, 20.506], [7.819, 5.621, 22.086], [0.257, 2.166, 17.1], [0.646, 9.307, 14.596], [3.72, 7.379, 22.516], [1.664, 2.088, 18.43], [2.697, 7.085, 18.082], [5.473, 2.191, 16.878], [8.61, 2.332, 15.998], [6.567, 9.118, 20.502], [6.527, 7.372, 22.459], [4.122, 3.76, 17.109], [7.939, 7.249, 18.84], [6.522, 3.875, 22.457], [2.568, 5.627, 22.089], [3.048, 1.964, 16.854], [1.315, 2.12, 20.501], [5.378, 3.834, 18.866], [9.446, 3.942, 16.956], [6.566, 5.622, 20.501], [0.727, 9.537, 16.573], [1.316, 5.621, 20.503], [10.551, 4.016, 18.818], [9.458, 2.099, 13.11], [3.714, 0.378, 22.508], [9.288, 2.119, 20.693], [4.99, 10.264, 15.607], [1.277, 7.371, 22.464], [1.273, 0.377, 22.458], [7.92, 3.745, 18.356], [6.855, 5.589, 18.377], [5.405, 7.44, 18.853], [10.404, 0.371, 20.984], [8.11, 8.978, 13.508], [4.279, 7.801, 15.082], [9.658, 2.382, 14.733], [3.704, 9.39, 15.42], [5.625, 0.023, 12.026], [6.927, 8.445, 14.292], [9.968, 0.514, 14.847], [2.871, 7.792, 14.383], [3.357, 9.242, 17.019], [4.23, 0.535, 17.269], [2.609, 9.352, 14.312], [1.192, 5.237, 15.129], [6.295, 8.19, 16.653], [2.767, 0.367, 18.693], [9.398, 8.434, 14.169], [8.272, 4.233, 12.522], [5.78, 8.885, 15.245], [9.605, 0.558, 13.238]]}, "run_times": ["melt and quench of 2 cells with the learned potential PET-MAD, 64 runs (162 atoms): 3,351 to 7,059 s each on 4 vCPUs (AMD EPYC).", "r²SCAN relaxation, 128 runs (162 atoms): 124 to 1,234 s each on 16 vCPUs (AMD EPYC, Intel Xeon).", "HSE06 single point, 4 runs (162 atoms): 381 to 1,154 s each on 16 vCPUs (AMD EPYC, Intel Xeon)."]}